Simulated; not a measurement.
{"formula": "CuSc2SeS3", "space_group": "R-3m", "property": "relaxed structure and formation energy", "method": {"name": "r²SCAN", "program": "dft", "known_error": "On compounds other than oxides and halides in our tests, it missed measured formation enthalpies by 0.06 eV per atom and volumes by 1.6% on average. Its competing phases and elements may have used any of our builds. Put on one zero, their energies agreed within 0.13 meV per atom in nine of ten, but about one magnetic run in fifty ended in another state."}, "notes": ["A learned potential took the relaxation's first steps, and DFT finished it. No distortion of lower symmetry was looked for, except any that an order of spins or orbitals brings, so the crystal may be unstable against one.", "The hull is built from a list of measured and predicted phases of these elements, in the same method. Most of those were relaxed by a learned potential and then loosely by DFT, which in a few left the potential's cell as it was.", "In our tests the cohesive energies of 22 transition metals missed by 0.4 eV per atom on average, and a compound carries its elements' errors in proportion.", "The states at the Fermi level are averaged over about 0.1 eV.", "A label such as Sc1 counts that element's sites, in the structure's order.", "The formation energy is relative to fcc Cu, hcp Sc (ferromagnetic in r²SCAN, unlike the real metal; the moments lower that metal by about 40 meV per Sc atom), trigonal Se and orthorhombic S₈.", "Our list of phases has no other structure of this formula, so none was compared."], "values": {"formation_energy_eV_per_atom": -1.542, "energy_above_hull_meV_per_atom": 86, "cohesive_energy_eV_per_atom": 4.88, "band_gap_eV": 0.0, "states_at_fermi_level_per_eV_per_atom": 0.43, "unenhanced_sommerfeld_coefficient_mJ_per_K2_per_mol_of_atoms": 1.0, "density_g_per_cm3": 3.77, "volume_Å3_per_atom": 20.67, "magnetic_order": "none", "dimensions_of_bonding": 3, "is_polar": false, "nearest_neighbours_Å": {"Cu–S": 2.29, "Cu–Se": 2.42, "Sc–S": 2.57}, "neighbours": {"Cu": "3 S at 2.29 Å and 1 Se at 2.42 Å [CuS₃Se tetrahedron, angles 105 to 114°]", "Sc1": "6 S at 2.59 Å [ScS₆ octahedron]", "Sc2": "4 S at 2.57 Å and 2 Se at 2.67 Å [ScS₄Se₂ octahedron]", "Se": "1 Cu at 2.42 Å and 3 Sc at 2.67 Å", "S": "1 Cu at 2.29 Å and 3 Sc (2 at 2.57 and 1 at 2.59 Å)"}, "shortest_distances_of_other_pairs_Å": {"Sc–Sc": 3.7}, "lowest_mixture_of_other_formulas": [{"formula": "Sc2S3", "space_group": "Fddd", "share_of_atoms": 0.714, "formation_energy_eV_per_atom": -2.197, "structure_is_from": "the Materials Project"}, {"formula": "CuSe", "space_group": "P-3m1", "share_of_atoms": 0.286, "formation_energy_eV_per_atom": -0.203, "structure_is_from": "our own calculations"}], "energy_above_that_mixture_meV_per_atom": 86}, "structure": {"cell": {"a": 7.403, "c": 18.293}, "sites": [["Cu", "6c", 0, 0, 0.3865], ["Sc", "3a", 0, 0, 0], ["Sc", "9d", 0.5, 0, 0.5], ["Se", "6c", 0, 0, 0.2541], ["S", "18h", 0.1607, 0.8393, 0.0856]], "relaxed_in": "r²SCAN", "before_relaxation": {"source": "a calculated one from the Alexandria database", "space_group": "R-3m", "cell": {"a": 7.437, "c": 18.364}, "sites": [["Cu", "6c", 0, 0, 0.3874], ["Sc", "3a", 0, 0, 0], ["Sc", "9d", 0.5, 0, 0.5], ["Se", "6c", 0, 0, 0.2543], ["S", "18h", 0.1601, 0.8399, 0.0858]]}}, "notes_on_the_results": {"notes": ["Through its 1 Se and 3 S, Cu shares corners with 12 Sc. Through its 6 S, Sc1 shares edges with 6 Sc, and corners with 6 Cu. Through its 2 Se and 4 S, Sc2 shares edges with 6 Sc, and corners with 6 Cu.", "No lower state came from starting with parallel or opposed spins."]}, "run_times": {"relaxation_and_ground_state": ["The learned potential PET-MAD, first guess at the structure, which DFT may not use (14 atoms): 10 s on 4 vCPUs (Intel Xeon).", "r²SCAN single point, 8 runs (14 atoms): from 9 s (5×5×5 k-mesh, light settings) to 31 s (5×5×5 k-mesh, spin-polarised, light settings) on 4 vCPUs, summing to 2.2 min.", "r²SCAN single point, 4 runs (28 atoms, 64 k-points, spin-polarised, light settings): 9 to 22 s each on 16 vCPUs (AMD EPYC), summing to 62 s.", "r²SCAN relaxation (14 atoms, 5×5×5 k-mesh, 5 steps): 8 s on 16 vCPUs (AMD EPYC).", "r²SCAN single point with band energies (14 atoms, 196 k-points, bands at 101 k-points): 12 s on 16 vCPUs (AMD EPYC).", "Together these used 31 vCPU-minutes."]}}